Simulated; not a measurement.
{"formula": "MnCo4Ni8", "space_group": "C2/m", "property": "magnetic ground state among collinear orders", "method": {"name": "r²SCAN", "program": "dft", "known_error": "On metals of V to Ni other than oxides and halides in our tests, it told rightly whether a magnet has a net moment or is an antiferromagnet in 82 of 96, made strong magnets' net moments 14% too large on average, and gave moments to 13 of 22 that have no magnetic order. Its competing phases and elements may have used any of our builds. Put on one zero, their energies agreed within 0.13 meV per atom in nine of ten, but about one magnetic run in fifty ended in another state."}, "notes": ["The moments are spins alone, and a site's is that within a sphere whose radius is about 0.4 of its atom's shortest bond.", "A label such as Co1 counts that element's sites, in the structure's order.", "Moments that are too large can reverse the polarisation's sign, as they do in iron.", "r²SCAN puts the magnetic metals Cr, Fe and Co too low in energy beside many of their compounds, so one that has been made can seem unstable, most of all where that element is among its competing phases.", "In our tests r²SCAN made most magnetic metals' net moments too large, a few by over half. A weak moment can be several times too large, and even a large one may not be real."], "caution": "Some of these results are doubtful; see the notes after them.", "structure": {"cell": {"a": 7.859, "b": 3.469, "c": 10.322, "beta": 93.95}, "sites": [["Mn", "2a", 0, 0, 0], ["Co", "4i", 0.1568, 0, 0.5376], ["Co", "4i", 0.3793, 0, 0.8402], ["Ni", "4i", 0.0771, 0, 0.7666], ["Ni", "4i", 0.231, 0, 0.3101], ["Ni", "4i", 0.3072, 0, 0.0807], ["Ni", "4i", 0.4617, 0, 0.6136]], "relaxed_in": "r²SCAN", "starting_structure": "a calculated one from the Alexandria database"}, "values": {"magnetic_order": "ferromagnetic", "kind_of_order_is_decided_in_this_method": true, "net_moment_μB_per_formula_unit": 16.5, "magnetisation_T": 1.37, "site_moments_μB": {"Mn": 3.43, "Co1": 2.01, "Co2": 1.95, "Ni1": 0.76, "Ni2": 0.8, "Ni3": 0.77, "Ni4": 0.76}, "spin_polarisation_at_fermi_level_percent": -70, "list_of_orders": [{"order": "parallel spins", "energy_meV_per_magnetic_atom": 0}, {"order": "Co opposed to Mn (spins opposed in none of the Co1–Co1 pairs at 2.43 Å, all of the Co2–Mn pairs at 2.53 Å, none of the Co1–Co1 pairs at 2.53 Å and none of the Co1–Co2 pairs at 3.47 Å)", "energy_meV_per_magnetic_atom": 51}, {"order": "spins opposed in all of the Co1–Co1 pairs at 2.43 Å, none of the Co2–Mn pairs at 2.53 Å, all of the Co1–Co1 pairs at 2.53 Å and none of the Co1–Co2 pairs at 3.47 Å", "energy_meV_per_magnetic_atom": 64}]}, "ground_state": {"method": "r²SCAN", "program": "dft", "energy_above_hull_meV_per_atom": 54}, "notes_on_the_results": {"notes": ["By their coarse meshes of k-points, the list's energies can be several meV off.", "The polarisation is averaged over about 0.1 eV, and is negative since it favours the minority spin.", "This is the lowest state found from 28 collinear starts. The list's distances and energies, per Mn or Co or Ni atom, are from rougher runs with fewer k-points, on the structure relaxed from parallel spins. With the two compared states relaxed and with the full k-points, the best other state lies 49 meV per Mn or Co or Ni atom higher. The list leaves out further states, from +67 up."]}}